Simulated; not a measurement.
{"formula": "Cd(NO3)2·4H2O", "space_group": "Fdd2", "property": "effective masses", "method": {"name": "r²SCAN+rVV10 without spin–orbit coupling or phonons, as the bare bands' conductivity masses, averaged over each edge's carriers at 300 K", "program": "The DFT code and BoltzTraP2 26.3.1"}, "notes": ["A carrier's mass is the harmonic mean over directions.", "The distance to the next band is the least at one k-point, among the states within 0.1 eV of the edge.", "A density-of-states mass gives the effective density of states at 300 K, and can lie under the conductivity mass where a band isn't parabolic.", "Values are capped at 50 mₑ. A heavier mass is only rough, and the interpolation's noise can make it far too light.", "Coordinates of k are in the reciprocal axes of the conventional cell.", "The remaining notes are on the crystal's structure and ground state.", "In a crystal of molecules, the gap in r²SCAN+rVV10 was typically 35 to 45% narrower than by G₀W₀ in our tests."], "values": {"electron_mass_mₑ": 20, "electron_masses_by_direction_mₑ": {"along a": 18, "along b": 20, "along c": 23}, "electron_density_of_states_mass_mₑ": 17, "effective_density_of_conduction_states_at_300_K_per_cm3": 1.8e+21, "conduction_bottom_at": "near k = (0.64, 0, 0)", "distance_to_the_next_conduction_band_eV": 0.0, "hole_mass_mₑ": 25, "hole_masses_by_direction_mₑ": {"along b": 18, "along a": 20, "along c": "over 50"}, "hole_density_of_states_mass_mₑ": 16, "effective_density_of_valence_states_at_300_K_per_cm3": 1.6e+21, "valence_top_at": "Γ", "distance_to_the_next_valence_band_eV": 0.0}, "structure": {"cell": {"a": 5.696, "b": 25.189, "c": 10.63}, "sites": [["N", "16b", 0.091, 0.1622, 0], ["H", "16b", 0.0102, 0.1909, 0.6962], ["H", "16b", 0.0405, 0.2486, 0.2182], ["H", "16b", 0.1, 0.2998, 0.8762], ["H", "16b", 0.108, 0.1633, 0.3394], ["Cd", "8a", 0, 0, 0.2534], ["O", "16b", 0.0109, 0.2754, 0.1534], ["O", "16b", -0.0002, 0.3791, 0.2542], ["O", "16b", 0.0645, 0.2009, 0.3475], ["O", "16b", 0.0958, 0.3434, 0.5623], ["O", "16b", 0.1115, 0.2035, 0.9335]], "relaxed_in": "r²SCAN+rVV10", "starting_structure": "a calculated one from the Materials Project"}, "ground_state": {"method": "r²SCAN+rVV10", "program": "dft", "energy_above_hull_meV_per_atom": 0, "magnetic_order": "none"}, "notes_on_the_results": {"notes": ["Holes, whose edge lies at Γ: 17.9 mₑ along b, 20.2 along a and 78 along c, with a harmonic mean of 25.4. Their density-of-states mass, with all bands and valleys, is 16.2 mₑ. At the edge's own wavevector, the next band lies 0.08 eV lower. Among the states within 0.1 eV of the edge, that vertical distance falls to zero."], "on_the_method": {"known_error": "We have no test on crystals of molecules or on bands as narrow as its electrons' and holes', whose masses depend strongly on the functional, and whose real carriers often hop as small polarons."}}, "run_times": {"this_property": ["r²SCAN+rVV10 single point with band energies, 6 runs (42 atoms, 36 k-points): from 8 s (bands at 2 k-points) to 99 s (bands at 320 k-points) on 16 vCPUs (AMD EPYC), summing to 3.8 min.", "BoltzTraP2, band interpolation and Boltzmann transport (42 atoms, 8 bands, 111 irreducible k-points): 5 s on 4 vCPUs (Intel Xeon).", "Together these used 60 vCPU-minutes."]}}